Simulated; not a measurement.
{"formula": "MgNi4Cu", "space_group": "F-43m", "property": "optical response and colour of a metal", "method": {"name": "r²SCAN", "program": "dft", "known_error": "In our tests on 21 metals, its reflectance near 633 nm missed the measured one by 4 percentage points in the median, but by 19 to 28 in copper, TiN and AuAl₂, and in an earlier test by 38 in VN."}, "notes": ["The spectrum is that of independent particles, without local fields or spin–orbit coupling. The free electrons' damping isn't calculated, but taken as 0.1 eV. The transitions between bands are smeared by 0.1 eV, and their lifetimes, which would smooth peaks and dips, are left out.", "A reflectance is a flat surface's at normal incidence, and the colour is that of its mirror reflection in daylight. They and ε are means over polarisations. The film is free-standing and has that mean ε, and the sunlight is AM1.5G. The sphere is far smaller than the wavelength, and a value for a range is a mean over photon energy.", "These are the figures of the magnetic order that is given, and can change much with that order. The plasma energy and colour can be far off if the moments are false.", "The lowest plasmon is taken as the first energy at which ε₁ rises through zero with an ε₂ under 2, or under 5 if that zero is sharp. The strongest peak of energy loss can lie far higher. Over 8 eV ε₁ often grazes zero, so the plasmon can be many eV wide, and another zero could have counted. Its energy hasn't been tested against measurement."], "caution": "The crystal's structure or ground state is in some doubt; see the notes after the results.", "structure": {"cell": {"a": 6.607}, "sites": [["Mg", "4a", 0, 0, 0], ["Ni", "16e", 0.6247, 0.6247, 0.6247], ["Cu", "4c", 0.25, 0.25, 0.25]], "relaxed_in": "r²SCAN", "starting_structure": "a calculated one from the Alexandria database"}, "values": {"unscreened_plasma_energy_of_free_electrons_eV": 4.51, "lowest_plasmon_eV": 11.22, "interband_onset_eV": null, "reflectance_percent": {"450 nm": 57, "550 nm": 58, "633 nm": 65, "650 nm": 65}, "permittivity_at_633_nm": {"ε1": -10, "ε2": 17}, "interband_ε2": {"0.5 eV": 148, "0.75 eV": 64, "1 eV": 40, "1.25 eV": 30, "1.5 eV": 20, "2 eV": 16, "3 eV": 12, "5 eV": 7.6}, "plasmonic_quality_−ε1/ε2_at_633_nm": 0.58, "colour_CIELAB": {"L*": 81, "a*": 4, "b*": 3, "C*": 5}, "sunlight_absorbed_by_an_opaque_piece_percent": 32, "daylight_through_a_10_nm_film_percent": 28, "absorption_of_a_small_sphere_in_water_um2_per_um3": {"400 to 700 nm": 18, "700 to 1350 nm": 4.4}, "mean_interband_ε2_from_800_to_2500_nm": 51}, "ground_state": {"method": "r²SCAN", "program": "dft", "energy_above_hull_meV_per_atom": 87, "magnetic_order": "ferromagnetic", "kind_of_order_is_decided_in_this_method": false}, "notes_on_the_results": {"notes": ["The mean ε₁ first rises through zero at 8.00 eV, but with an ε₂ of 2.5 that is too damped to count as a plasmon. With such a loss a zero counts only if its width is under a fifth of its energy, and this one's width is more than that energy. The lowest zero that is sharp, or has little loss, is the plasmon at 11.22 eV.", "The mean ε₂ of the transitions between bands is already over 1 at 0.3 eV, the lowest energy that is looked at, so no onset is given. A clear window, in which it stays under 1 just above the plasmon, is looked for only where the plasmon lies under 5 eV.", "The absorption of a small sphere of it in water has no strong, clear peak between 0.5 and 5 eV, but rises to 69 μm² per μm³ by 5 eV. The sphere's plasmon needs ε₁ near −3.5 and a small ε₂.", "The remaining notes are on the crystal's structure and ground state.", "The magnetic order is undecided, since the lowest states are too close to rank with confidence. DFT often gives a metal weak moments that the real one lacks, so this one's may not be real."]}, "run_times": {"this_property": ["r²SCAN single point with independent-particle optics (6 atoms, 11×11×11 k-mesh, 96 bands, k·p interpolation between the k-points, spin-polarised): 81 s on 4 vCPUs (AMD EPYC)."]}}